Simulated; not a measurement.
{"formula": "Tl6Te3S", "space_group": "C2/m", "property": "electric field gradients and quadrupole couplings", "method": {"name": "r²SCAN+rVV10", "program": "dft", "known_error": "In our tests on 74 crystals, 83 quadrupole couplings of various elements lay typically 10% from the measured ones, and within 25% four times in five, though small ones can be far off."}, "notes": ["The gradients are for atoms at rest. Vzz is the tensor's principal value of largest size. A coupling is the size of eQVzz/h, for the isotope's tabulated quadrupole moment Q (Stone, IAEA, INDC(NDS)-0833, 2021). A site's number counts its element's sites in the structure's order.", "Spin–orbit coupling is left out, which can move the gradients at and beside Tl and Te. In our tests it moved some heavy elements' by next to nothing, and Bi's in Bi₂Se₃ by over half.", "We haven't compared a gradient at Tl1 and Tl2 with measurement, so the known error doesn't cover it."], "caution": "Some of these results are doubtful; see the notes after them.", "values": {"sites": {"Tl1": {"Vzz_1e21_V_per_m2": -17.5, "asymmetry": 0.28}, "Tl2": {"Vzz_1e21_V_per_m2": -8.31, "asymmetry": 0.54}, "Te1": {"Vzz_1e21_V_per_m2": 73.9, "asymmetry": 0.14}, "Te2": {"Vzz_1e21_V_per_m2": 27.3, "asymmetry": 0.28}, "S": {"Vzz_1e21_V_per_m2": -4.06, "asymmetry": 0.88, "Vzz_axis": "along b", "isotope": "33S", "quadrupole_coupling_size_MHz": 6.81, "highest_NQR_line_MHz": 3.82}}}, "structure": {"cell": {"a": 14.64, "b": 6.932, "c": 6.624, "beta": 105.86}, "sites": [["Tl", "4i", 0.3785, 0, 0.7661], ["Tl", "8j", 0.1452, 0.2522, 0.7732], ["Te", "2a", 0, 0, 0], ["Te", "4i", 0.168, 0, 0.381], ["S", "2d", 0, 0.5, 0.5]], "relaxed_in": "r²SCAN+rVV10", "starting_structure": "a calculated one from the Alexandria database"}, "ground_state": {"method": "r²SCAN+rVV10", "program": "dft", "energy_above_hull_meV_per_atom": 41, "magnetic_order": "none"}, "notes_on_the_results": {"notes": ["By Löwdin's projections, S's p orbital along the axis of Vzz holds 1.60 electrons, and the two across it 1.48 each on average. These counts move charge from anions to cations, so they compare only between sites with like neighbours, and to about 0.03 electron. In our tests an imbalance of under 0.2 electron followed the gradient poorly.", "At Tl1, Tl2, Te1 and Te2, a coarser mesh of k-points may change the gradient by up to a quarter, or by 0.04 × 10²¹ V/m² where it is small.", "Where the asymmetry is near 1, Vzz's sign and axis say little.", "The remaining notes are on the crystal's structure and ground state.", "The ground state's bands, in r²SCAN+rVV10, touch or overlap only slightly, and that functional can close a real gap."]}, "run_times": {"this_property": ["r²SCAN+rVV10 single point with electric field gradients, 2 runs (10 atoms): 24 s (1,404 k-points) and 30 s (640 k-points) on 16 vCPUs.", "r²SCAN+rVV10 single point (10 atoms, 270 k-points): 34 s on 16 vCPUs (Intel Xeon).", "Together these used 23 vCPU-minutes."]}}